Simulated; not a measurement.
{"formula": "CaH2P2O7", "space_group": "C2/c", "property": "point defect", "of": {"defect": "Cl on O's site", "site": ["O", "8f", 0.1949, 0.1728, 0.174]}, "method": {"name": "r²SCAN supercell at one k-point, searched from several starting structures in PBEsol, relaxed in VASP, given its energies by single points in our DFT code, corrected for its size, and set against HSE06's band edges", "program": "VASP 6.6.1 for the supercells' structures, with our DFT code for their energies, our DFT code for the band edges and the permittivity, and pydefect 0.10.1 for the correction", "known_error": "Twenty donors' levels were 0.15 eV from measured ones on average, but the seven deeper than 0.1 eV were 0.4 off and the worst 1.4; formation energies were 0.5 eV off for Schottky and Frenkel pairs, nearly all in halides, and a like calculation of neutral oxygen vacancies was 0.8 eV off. All those tests but the oxygen vacancies' had VASP's energies for the supercells, and not our DFT code's. The cells weren't relaxed again in our DFT code, which would usually change the energies only slightly."}, "notes": ["The remaining notes are on the crystal's structure and ground state.", "The gap in r²SCAN is typically 20 to 30% too narrow, by our tests."], "caution": "Some of these results are doubtful; see the notes after them.", "values": {"host_band_gap_eV": 7.7, "stable_charges": [1, -1], "transition_levels": [{"charges": "+1/-1", "above_valence_band_eV": 4.32, "below_conduction_band_eV": 3.38}], "formation_energy_with_fermi_level_at_valence_band_top_eV": {"+1": -1.35, "-1": 7.3}, "formation_energy_with_fermi_level_in_mid_gap_eV": 2.5, "growth_for_these_energies": {"favours_the_defect": "most", "chemical_potentials_from_elements_at_0_K_eV": {"Cl": -1.2, "O": -2.03}, "in_equilibrium_with": ["Cl₂ gas at 1000 K and 1 bar", "H₂ gas at 1000 K and 1 bar", "solid CaP₂O₆"]}}, "structure": {"cell": {"a": 7.355, "b": 8.094, "c": 9.81, "beta": 100.97}, "sites": [["Ca", "4a", 0, 0, 0], ["H", "8f", 0.2138, 0.293, 0.1509], ["P", "8f", 0.1643, 0.3849, 0.6907], ["O", "4e", 0, 0.5252, 0.25], ["O", "8f", 0.0918, 0.24, 0.6049], ["O", "8f", 0.1949, 0.1728, 0.174], ["O", "8f", 0.2433, 0.0206, 0.8755]], "relaxed_in": "r²SCAN", "starting_structure": "a calculated one from the Materials Project"}, "ground_state": {"method": "r²SCAN", "program": "our DFT code", "energy_above_hull_meV_per_atom": 0, "magnetic_order": "none"}, "notes_on_the_results": {"notes": ["Charges from +1 to −1 were calculated, in a supercell of 96 atoms whose images lie 10.9 Å apart. There, at one mean-value k-point, away from Γ, VASP relaxed 13 defect structures with PBEsol, and then, with r²SCAN, the best at each charge that the defect held. A relaxation stops, often at its first step in the second functional, once it is predicted to gain under 4 meV more in the first or 8 meV in the second, and that gain is counted. One that runs out of steps may have up to 50 meV left. The size correction (after Kumagai and Oba) uses a static permittivity of 5.0 to 7.0 by axis. Of three sites it is on the one that is lowest at a charge of +1, by 0.17 and 0.80 eV in PBEsol. Its other charges were started only there, and on another site its levels may differ. Of the four sites that O has, only three were calculated.", "Aligned by the mean electrostatic potential, HSE06's valence-band top lies 0.83 eV below r²SCAN's, and its conduction-band bottom 0.35 eV above r²SCAN's, whose gap is 6.52 eV with the supercell's settings. Unless it is said below, a deep level stays put while those edges move, so its depth changes by that edge's shift.", "The formation energies and levels are from single points in our DFT code with r²SCAN, at the same k-point, on the structures that VASP relaxed: the perfect cell's and the defect's at charges of +1, 0 and −1. The elements' energies are our DFT code's too, as the chemical potentials are. The structures, the spins and the orbitals that decide which states count are VASP's. So are r²SCAN's own gap and band edges above.", "The level (+1/−1) takes more than one electron at once (negative U), and there the charge 0 lies 1.05 eV higher.", "At a charge of +1, it has 1 H at 1.90 Å, 1 P at 2.07 Å and 1 Ca at 2.77 Å, where O had 1 H at 1.01 Å, 1 P at 1.59 Å and 1 Ca at 2.45 Å, and lies 0.3 Å off the site, and one H atom has moved 0.8 Å away from the defect's site. At a charge of −1, it has 2 H at 2.30 to 2.69 Å, 2 Ca at 2.61 to 2.88 Å, 1 O at 2.74 Å and 2 P at 2.86 to 3.05 Å, where O had 1 H at 1.01 Å, 1 P at 1.59 Å and 1 Ca at 2.45 Å, and lies 1.4 Å off the site, and one H atom has moved 1.6 Å off its site.", "At a charge of −1 at least one starting structure didn't settle, or rearranged the whole cell, and is left out.", "With the Fermi level at the valence-band top, the formation energy is 4.03 eV at a charge of 0. By these runs that charge is never stable.", "Cl₂, H₂ and O₂ are taken as no richer than at 1000 K and 1 bar, and all else is at 0 K. With the Fermi level less than 1.35 eV above the valence-band top, or less than 0.40 eV below the conduction-band bottom, its energy is below zero, so it would form until it had pushed the Fermi level back. The supercell's shape and volume were held, and the strain around this Cl reaches its images, so the formation energies may be too high or too low.", "Only the nearest neighbours are listed, so longer bonds may be left out. HSE06 often makes so wide a gap too narrow, by a few tenths of an eV or, in the widest, by over 2 eV, so levels may lie further from one edge or both than is given, and one just inside the true gap may be missed. The edges' error also passes into the formation energies of charged states, and of those with a shallow or localised carrier."]}, "run_times": {"this_property": ["Our DFT code, r²SCAN single point (24 atoms, 30 k-points): 14 s on 4 vCPUs (AMD EPYC).", "Our DFT code, HSE06 single point with band energies (24 atoms, 18 k-points, bands at 1 k-point): 42 s on 16 vCPUs (AMD EPYC).", "Our DFT code, r²SCAN single point with band energies (24 atoms, 75 k-points, bands at 4 k-points): 4 s on 16 vCPUs (AMD EPYC).", "Our DFT code, r²SCAN DFPT Γ-point phonons, permittivity and Born charges with their ground state (24 atoms, 30 k-points, further k-points of its own for the field's response): 35 s on 16 vCPUs (AMD EPYC).", "pydefect, finite-size charge corrections, 12 runs: 2 to 3 s each on 4 vCPUs, summing to 26 s.", "Our DFT code, r²SCAN single point, 4 runs (96 atoms, 1 k-point): from 38 s to 86 s (spin-polarised) on 4 vCPUs (Intel Xeon), summing to 3.5 min.", "Its runs, timed or not, include those on the perfect crystal, and any on an element, but not those behind its hull of competing phases."]}}